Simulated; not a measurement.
{"formula": "CaAlSiN3", "space_group": "Cc", "property": "relaxed structure and ground state", "method": {"name": "BEEF-vdW", "program": "VASP 6.6.1", "in_general": "The crystal is relaxed with density functional theory in VASP, a plane-wave PAW code, using BEEF-vdW, a nonlocal van der Waals functional that was trained on molecules, solids and surfaces, with spin. DFT starts from a learned potential's guess (PET-MAD or PET-OMat) where that lies near the starting structure, and from the starting structure too where the guess goes far. A few collinear magnetic orders are tried wherever a moment survives, and the relaxation keeps the starting symmetry unless such an order lowers it. All this is at 0 K, for perfectly ordered crystals, without zero-point energy, spin–orbit coupling or a Hubbard U. VASP gives the energies, forces and stresses, and our own optimiser moves the atoms and the cell, with the stress corrected for the finite cutoff.", "caveats": ["Al and Si are usually mixed on one site. Here they are ordered, in Cc."]}, "structure": {"cell": {"a": 9.908, "b": 5.691, "c": 5.076, "beta": 90.09}, "sites": [["Ca", "4a", 0, 0.1863, 0], ["Al", "4a", 0.1763, 0.3407, 0.4673], ["Si", "4a", 0.3281, 0.157, 0.9727], ["N", "4a", -0.0053, 0.2515, 0.5086], ["N", "4a", 0.2157, 0.3594, 0.1035], ["N", "4a", 0.2928, 0.116, 0.6304]], "relaxed_in": "BEEF-vdW", "starting_structure": "a guess, made by putting its elements into the structure of NaSi2N3 from the Materials Project", "before_relaxation": {"space_group": "Cc", "cell": {"a": 9.791, "b": 5.683, "c": 5.047, "beta": 90}, "sites": [["Ca", "4a", 0, 0.1641, 0], ["Al", "4a", 0.1707, 0.3461, 0.4715], ["Si", "4a", 0.3293, 0.1539, 0.9715], ["N", "4a", 0, 0.2733, 0.5141], ["N", "4a", 0.2191, 0.3747, 0.124], ["N", "4a", 0.2809, 0.1253, 0.624]]}}, "values": {"volume_Å3_per_atom": 11.93, "density_g_per_cm3": 3.18, "formation_energy_eV_per_atom": -1.289, "band_gap_eV": 3.51, "least_direct_gap_eV": 3.54, "magnetic_order": "none"}, "notes_on_the_results": {"notes": ["Relaxed CaAlSiN₃: space group Cc, 12 atoms in the primitive cell, 11.93 Å³ per atom, 3.18 g/cm³", "Neighbours: Ca has 5 N at 2.41 to 2.61 Å [1 more N at 3.20 Å]. Al has 4 N (2 at 1.88, 1 at 1.89 and 1 at 1.91 Å) [AlN₄ tetrahedron, angles 105 to 114°]. Si has 4 N (2 at 1.74, 1 at 1.78 and 1 at 1.79 Å) [SiN₄ tetrahedron, angles 106 to 114°]. N1 has 1 Si at 1.74 Å, 1 Al at 1.88 Å (Si–N–Al 145°) and 3 Ca (1 at 2.49, 1 at 2.52 and 1 at 2.61 Å). N2 has 1 Si at 1.74 Å, 2 Al at 1.88 and 1.89 Å and 1 Ca at 2.41 Å. N3 has 2 Si at 1.78 and 1.79 Å, 1 Al at 1.91 Å and 1 Ca at 2.43 Å. The shortest Ca–Al distance is 3.07 Å, Ca–Si 3.08 Å, Si–Si 3.10 Å, Al–Si 3.11 Å, Al–Al 3.12 Å and Ca–Ca 3.31 Å.", "Formation energy: −1.289 eV per atom, from fcc Ca (space group Fm-3m), fcc Al (space group Fm-3m), Si (space group Fd-3m) and N₂ molecules.", "Magnetism: no moments survive from a start with parallel spins.", "Band gap (BEEF-vdW): 3.51 eV, indirect, from a point near k = (0, 0, 0.17) to Γ. At their nearest, the two edges' k-points lie 0.21 Å⁻¹ apart. The least direct gap is 3.54 eV, at Γ. Here k is in the reciprocal axes of the conventional cell."]}, "run_times": {"this_calculation": ["The learned potential PET-MAD, first guess at the structure, which DFT may not use (12 atoms): 11 s on 4 vCPUs (AMD EPYC).", "VASP, BEEF-vdW single point, 2 runs (12 atoms): 39 s (36 k-points, spin-polarised, light settings) and 87 s (144 k-points) on 16 vCPUs (AMD EPYC).", "The learned potential PET-OMat, finite-difference Hessian to precondition DFT's relaxation (12 atoms): 17 s on 4 vCPUs (Intel Xeon).", "VASP, BEEF-vdW relaxation (12 atoms, 36 k-points, 4 steps): 85 s on 16 vCPUs (AMD EPYC).", "VASP, BEEF-vdW single point with band energies (12 atoms, 72 k-points, bands at 136 k-points): 1.8 min on 16 vCPUs (AMD EPYC).", "Together these used 87 vCPU-minutes."]}}